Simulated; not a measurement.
{"formula": "C10H8O4", "space_group": "P-1", "property": "effective masses", "method": {"name": "r²SCAN+rVV10 without spin–orbit coupling or phonons, as the bare bands' conductivity masses, averaged over each edge's carriers at 300 K", "program": "The DFT code and BoltzTraP2 26.3.1"}, "notes": ["A carrier's mass is the harmonic mean over directions.", "The distance to the next band is the least at one k-point, among the states within 0.1 eV of the edge.", "Values are capped at 50 mₑ. A heavier mass is only rough, and the interpolation's noise can make it far too light.", "Coordinates of k are in the reciprocal axes of the conventional cell.", "The remaining notes are on the crystal's structure and ground state.", "In a crystal of molecules, the gap in r²SCAN+rVV10 was typically 35 to 45% narrower than by G₀W₀ in our tests."], "caution": "Some of these results are doubtful; see the notes after them.", "values": {"electron_mass_mₑ": 2.4, "electron_masses_by_direction_mₑ": {"at 20° from c": 1.5, "at 5° from [110]": 2.9, "at 24° from [1−10]": 4.1}, "electron_density_of_states_mass_mₑ": 2.3, "effective_density_of_conduction_states_at_300_K_per_cm3": 9e+19, "conduction_bottom_at": "zone-boundary point k = (0, 0, 0.5)", "distance_to_the_next_conduction_band_eV": 0.51, "hole_mass_mₑ": 4.4, "hole_masses_by_direction_mₑ": {"along a": 1.7, "at 4° from c": 12, "normal to the ac plane": "over 50"}, "hole_density_of_states_mass_mₑ": 5.7, "effective_density_of_valence_states_at_300_K_per_cm3": 3.5e+20, "valence_top_at": "zone-boundary point k = (0, 0, 0.5)", "distance_to_the_next_valence_band_eV": 0.43}, "structure": {"cell": {"a": 6.603, "b": 7.027, "c": 9.458, "alpha": 68.36, "beta": 85.39, "gamma": 69.98}, "sites": [["C", "2i", 0.1115, 0.4576, 0.2271], ["C", "2i", 0.1929, 0.2178, 0.268], ["C", "2i", 0.1965, 0.1397, 0.5513], ["C", "2i", 0.2264, 0.0747, 0.4247], ["C", "2i", 0.2395, 0.1307, 0.1564], ["C", "2i", 0.2413, 0.9898, 0.6988], ["C", "2i", 0.2997, 0.8513, 0.4551], ["C", "2i", 0.3175, 0.7645, 0.7238], ["C", "2i", 0.3202, 0.9026, 0.191], ["C", "2i", 0.3421, 0.6975, 0.6012], ["H", "2i", 0.0574, 0.4871, 0.7451], ["H", "2i", 0.1241, 0.5429, 0.1063], ["H", "2i", 0.1413, 0.3109, 0.5348], ["H", "2i", 0.2008, 0.5069, 0.2916], ["H", "2i", 0.2235, 0.2331, 0.037], ["H", "2i", 0.2783, 0.9424, 0.9133], ["H", "2i", 0.3995, 0.5264, 0.6189], ["H", "2i", 0.4508, 0.4763, 0.8726], ["O", "2i", 0.2134, 0.0603, 0.8159], ["O", "2i", 0.3376, 0.7718, 0.3404], ["O", "2i", 0.3644, 0.6238, 0.8685], ["O", "2i", 0.3784, 0.8061, 0.1008]], "relaxed_in": "r²SCAN+rVV10", "starting_structure": "a measured one from the Crystallography Open Database"}, "ground_state": {"method": "r²SCAN+rVV10", "program": "dft", "energy_above_hull_meV_per_atom": 206, "magnetic_order": "none"}, "notes_on_the_results": {"notes": ["Holes, whose edge lies at the zone-boundary point k = (0, 0, 0.5): 1.69 mₑ along a, 12.5 at 4° from c and 67 normal to the ac plane, with a harmonic mean of 4.37. Their density-of-states mass, with all bands and valleys, is 5.75 mₑ. At the edge's own wavevector, the next band lies 0.56 eV lower. Among the states within 0.1 eV of the edge, that vertical distance falls to about 0.43 eV.", "The remaining notes are on the crystal's structure and ground state.", "Its volume ends 6% smaller than in the measured structure from which it began. The calculation leaves out thermal and zero-point expansion."], "on_the_method": {"known_error": "We have no test on crystals of molecules or on bands as narrow as its holes', whose masses depend strongly on the functional, and whose real carriers often hop as small polarons."}}, "run_times": {"this_property": ["r²SCAN+rVV10 single point with band energies, 5 runs (44 atoms, 24 k-points): from 16 s (bands at 32 k-points) to 43 s (bands at 320 k-points) on 16 vCPUs (Intel Xeon), summing to 2.6 min.", "BoltzTraP2, band interpolation and Boltzmann transport (44 atoms, 4 bands, 376 irreducible k-points): 4 s on 4 vCPUs (AMD EPYC).", "Together these used 42 vCPU-minutes."]}}